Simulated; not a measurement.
{"material": "amorphous Si₅₉Ba₂₈Mg₁₃ oxynitride with 43% N", "nominal_atomic_percent": {"Ba": 12.13, "Mg": 5.63, "N": 24.37, "O": 32.31, "Si": 25.56}, "how_its_cells_were_made": "The learned potential PET-MAD-S 1.6 cooled 6 melts of about 98 atoms (starting temperature 3700 to 4200 K) at 81 to 93 K/ps, with its pressure corrected to DFT's, to 45% of their starting temperature, and then to 300 K in a few ps. VASP, in r²SCAN+rVV10 without spin, then relaxed each glass's atoms and volume at 0 K. Springs kept the hot anions from pairing. So fast a quench leaves more disorder than a real glass has, and the composition may really crystallise or unmix.", "cells": 5, "density": {"method": "The volume that VASP's r²SCAN+rVV10 gave after the learned potential's quench.", "known_error": "It was 4% from the measured density (root mean square) in 45 oxide glasses and dense films.", "g_per_cm3": 3.85}, "thermal_conductivity": {"method": "Calculated by the harmonic theory of Allen and Feldman, in r²SCAN+rVV10 without spin, by our plane-wave PAW DFT code. That relaxed each cell's atoms again at its volume, to 0.003 eV/Å, and found its force constants by perturbation theory, at 500 eV and Γ. They were interpolated to 4×4×4 wavevectors, with the long-ranged forces of the Born charges. A mode's diffusivity sums its couplings to the others by the heat flux, and we gave that sum's delta function a Gaussian's standard deviation of 1.3 to 1.4 meV, which is four spacings of the lower half of the modes. The modes have Bose–Einstein statistics, and the structure is frozen at every temperature. Anharmonicity, the long free paths of sound waves, any electrons' heat and a film's interfaces are left out.", "known_error": "It usually reads low, and it failed its check on films. For about 55 bulk oxide glasses at room temperature, it gave a median 0.8 of the measured value, and 0.65 to 1.1 for eight in ten. About a quarter of those were measured as diffusivities, which we multiplied by our own heat capacities. For 19 oxide and nitride films the median was 0.8 too, but that range was 0.5 to 1.6, and it predicted the changes between one laboratory's films no better than assuming none. In–Zn and In–Ga–Zn oxides read 0.45 to 0.75, and no oxide of Hf or Zr could be checked. Other temperatures are nearly unchecked, and the cold values can be much lower still, as Si₃N₄'s was at 100 K.", "numerical_tests": "In tests on three to fourteen oxide cells each, other k-points, a higher cutoff or HSE06 moved the value at 300 K by under 2%. Twice the atoms moved Al₂O₃'s by 2%, and SiO₂'s by −1 ± 8%. VASP's force constants, with our own sum, agreed within 3% in two cells.", "cautions": ["Some of these results are doubtful; see the notes after them."], "at_300_k_w_per_m_k": 0.658, "its_standard_error_over_the_cells": 0.008, "by_cell_at_300_k_w_per_m_k": {"1": 0.686, "2": 0.646, "3": 0.64, "4": 0.653, "5": 0.665}, "thermal_diffusivity_at_300_k_mm2_per_s": 0.353, "by_temperature_w_per_m_k": {"100 K": 0.324, "150 K": 0.452, "200 K": 0.543, "250 K": 0.609, "300 K": 0.658, "400 K": 0.723, "500 K": 0.762, "600 K": 0.787}, "notes_on_the_results": {"cautions": ["In cell 3, some interpolated modes away from Γ are imaginary, and are left out."]}}, "minimum_thermal_conductivity": {"method": "Cahill and Pohl's formula, for comparison, with the speeds of sound from Voigt's averages of VASP's r²SCAN+rVV10 elastic constants. For those a learned potential proposed how the ions follow a strain.", "known_error": "For about 75 oxides and nitrides, the value at 300 K was a median 1.0 times the measured one, and 0.7 to 1.6 for eight in ten. Such cells' Young's moduli average about a fifth under the measured ones, so the speeds are probably a tenth low.", "longitudinal_and_transverse_speeds_km_per_s": [5.41, 2.88], "at_300_k_w_per_m_k": 0.92, "at_high_temperature_w_per_m_k": 1.0}, "thermodynamics": {"method": "Our harmonic sums over the same r²SCAN+rVV10 modes of our DFT code, at constant volume.", "known_error": "They weren't checked against measurements. They leave out anharmonicity, expansion, the glass transition and the configurational entropy.", "heat_capacity_j_per_g_k": {"100 K": 0.198, "150 K": 0.292, "200 K": 0.369, "250 K": 0.433, "300 K": 0.485, "400 K": 0.561, "500 K": 0.61, "600 K": 0.642}, "vibrational_entropy_at_300_k_j_per_k_and_mole_of_atoms": 17.5, "zero_point_energy_mev_per_atom": 88.2}, "vibrations": {"method": "Our sums over the same harmonic r²SCAN+rVV10 modes and Allen–Feldman diffusivities of our DFT code, with the cells pooled. A participation ratio is 1 where all atoms share a mode's energy equally.", "known_error": "They weren't checked against measurements. In four cells of various glasses, VASP's wavenumbers agreed within about 5 cm⁻¹ (root mean square). So small a cell describes the lowest band poorly, and overstates a localised mode's participation ratio.", "columns": ["per cent of the modes", "their mean diffusivity in mm²/s", "per cent of the conductivity at 300 K", "their mean participation ratio at Γ", "per cent of the infrared intensity at Γ, by the Born charges of every cell"], "by_wavenumber_per_cm": {"0 to 100": [10.5, 0.455, 20.4, 0.11, 1.3], "100 to 200": [13.4, 0.425, 23.4, 0.35, 4.1], "200 to 300": [12.6, 0.415, 20.0, 0.4, 2.8], "300 to 400": [12.1, 0.368, 15.2, 0.41, 4.2], "400 to 500": [11.5, 0.3, 10.3, 0.42, 8.1], "500 to 600": [7.8, 0.222, 4.4, 0.32, 7.6], "600 to 700": [5.5, 0.158, 1.8, 0.24, 4.6], "700 to 800": [6.4, 0.149, 1.5, 0.22, 12.2], "800 to 900": [5.9, 0.131, 1.0, 0.13, 19.1], "900 to 1000": [6.8, 0.167, 1.1, 0.15, 18.7], "1000 to 1100": [5.5, 0.189, 0.8, 0.12, 12.6], "1100 to 1200": [1.6, 0.102, 0.1, 0.04, 4.1], "1200 to 1300": [0.4, 0.057, 0.0, 0.03, 0.5], "1300 to 1400": [0.1, 0.032, 0.0, 0.02, 0.2]}}, "dielectric_response": {"method": "Perturbation theory in r²SCAN+rVV10 by our DFT code, on a shifted 2×2×2 mesh, with the ions' part from the harmonic modes at Γ. One soft mode can dominate that part in a cell, so these are medians over every cell.", "known_error": "These weren't themselves checked against measurements. In 356 oxide cells both constants were a median 2% above those of a method in VASP, whose static constant erred by about 25% against measured oxides. That one was 1.6 to 1.8 times too high for five of nine films with much La or Zr, and only 0.4 to 0.6 of the four highest measured constants, those of Nb₂O₅, SrTa₂O₆, LaLuO₃ and a bismuth borate.", "electronic_dielectric_constant": 3.35, "static_dielectric_constant": 11.3, "mean_born_charges_e": {"Ba": 2.67, "Mg": 2.04, "N": -2.32, "O": -1.97, "Si": 2.97}}, "notes_on_the_results": {"remarks": ["One melt gave no relaxation. The relaxation stalled."]}, "run_times": ["r²SCAN+rVV10 relaxation, perturbation theory with a field and Allen–Feldman sums in our DFT code, 5 runs (97 to 100 atoms): 408 to 538 s each on 16 vCPUs (AMD EPYC)."]}